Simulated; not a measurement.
{"formula": "Ba3AlP3", "space_group": "Cmce", "property": "large polarons", "method": {"name": "r²SCAN+rVV10, by Fröhlich's model and Feynman's solution of it, from the band masses, the Born charges and the vibrations at Γ, with the response to a field in r²SCAN", "program": "dft", "known_error": "In our tests on six simple semiconductors and halides, the electrons' coupling lay within 20% of the value that follows from measurements in five (listed by Devreese, arXiv:cond-mat/0004497) and was half of it in CuCl (whose measured phonon we took from memory), and holes, edges of d or f bands and compounds of Pb, Bi or Po weren't tested."}, "notes": ["Masses are in electron masses, at the polar phonons' energy from each band edge, and α is the Fröhlich coupling. The model leaves out short-range forces, which can trap a carrier whatever its α.", "Here k is in the reciprocal vectors of the cell that is given."], "caution": "Some of these results are doubtful; see the notes after them.", "structure": {"cell": {"a": 19.324, "b": 6.753, "c": 12.98}, "sites": [["Ba", "8f", 0, 0.1619, 0.1561], ["Ba", "16g", 0.1759, 0.1831, 0.8699], ["Al", "8d", 0.4183, 0, 0], ["P", "8f", 0, 0.2032, 0.4081], ["P", "16g", 0.155, 0.1849, 0.6172]], "relaxed_in": "r²SCAN+rVV10", "starting_structure": "a measured one from the Crystallography Open Database"}, "values": {"electron_frohlich_coupling": 1.54, "electron_polaron_binding_meV": 44, "electron_polaron_mass_m_e": 0.99, "hole_frohlich_coupling": 1.75, "hole_polaron_binding_meV": 50, "hole_polaron_mass_m_e": 1.3, "mean_longitudinal_polar_phonon_meV": 28}, "ground_state": {"method": "r²SCAN+rVV10", "program": "dft", "energy_above_hull_meV_per_atom": 0, "magnetic_order": "none"}, "notes_on_the_results": {"notes": ["ε∞ is 7.77 and ε₀ is 19.7, and 1/ε∞ − 1/ε₀, as a mean over directions, is 0.0779. The longitudinal polar modes that screen most lie between 21 and 49 meV.", "Electrons, at Γ: the conductivity mass is 0.73, and α uses ⟨√m⟩² = 0.77. Summed over the polar modes, α is 1.54, and with a mean phonon of 28 meV the length √(ħ/2mω) is 13.2 Å. The polaron is bound by 44.3 meV, and its mass is 0.99.", "Holes, at the zone-boundary point k = (1, 0, 0): the conductivity mass is 0.89, and α uses ⟨√m⟩² = 1.0, over 2 bands. Summed over the polar modes, α is 1.75, and with a mean phonon of 28 meV the length √(ħ/2mω) is 11.6 Å. The polaron is bound by 50.5 meV, and its mass is 1.3. With the band's anisotropy, the coupling is taken to add to the polaron's mass as α = 2.02 would in a round band. The bands' mixing, which is left out, would make the polaron heavier. By direction and band, the masses run from about 0.40 to 5.4 or more, so one mass stands for them only roughly. At Γ the valence bands are within 0.05 eV of this edge, which a parabola with that conductivity mass wouldn't be, so the holes' values are rough.", "With so narrow a calculated gap, ε∞ and a light band's mass can be far off, and the polarons' values with them.", "The remaining notes are on the crystal's structure and ground state.", "At its size, the gap in r²SCAN+rVV10 is typically 20 to 40% too narrow, by our tests, and can be under half the real one."]}, "run_times": {"this_property": ["r²SCAN+rVV10 finite-difference Γ-point phonons with their ground state (28 atoms, 45 k-points): 7.9 min on 16 vCPUs (AMD EPYC).", "r²SCAN DFPT permittivity and Born charges with their ground state (28 atoms, 45 k-points, further k-points of its own for the field's response): 2.0 min on 16 vCPUs (AMD EPYC).", "r²SCAN+rVV10 single point with band energies (28 atoms, 45 k-points, bands at 56 k-points): 19 s on 16 vCPUs (AMD EPYC).", "r²SCAN+rVV10 single point with band energies (28 atoms, 45 k-points, bands at 56 k-points): 2.1 min on 4 vCPUs (Intel Xeon 6975P-C).", "Together these used 2.9 vCPU-hours."]}}